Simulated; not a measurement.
{"formula": "Li3BaCrN3", "space_group": "R-3", "property": "orbital make-up of the electronic states", "method": {"name": "r²SCAN, with Löwdin's projections of the states", "program": "our DFT code", "known_error": "In our tests on 61 crystals, our DFT code and VASP agreed within 0.05 eV on a centre and 1 point on a share nine times in ten, but another choice of orbitals often changes a share by 10 to 60% of itself, and typically moves a centre by 0.1 eV, or by 0.3 for an early metal's d and 0.7 for a metal's p."}, "notes": ["Our DFT code projects the states on free atoms' orbitals, made orthogonal by Löwdin's method, and our own script averages over energy, so counts and shares are approximate.", "A shell's centre is the mean energy of the middle 80% of its filled states, over all its element's atoms, and its marks are the means around their 10% and 90% points. Its count includes its share of the bonds, so a formally empty shell has one too.", "What a shell has below the lowest energy that is counted, as in the 2s bands of N, O and F, is left out, so its count can be short.", "Energies are from the valence-band top, and states are counted down to −12 eV, or −17 for Ba 5p. A shell may have gaps between its marks, so its centre is a mean and needn't be a level. Weight in a distant band can pull a mark far out, and the centre too.", "The shares of the highest filled and the lowest empty state are means over any states that are degenerate with them. Those within 0.3 eV can differ, since a flatter band nearby can outweigh that state.", "The rest of the states lies in shells that aren't named, such as most elements' outer s, or in no orbital, as between the atoms. Most metals' empty p shells aren't projected on, so their neighbours' counts and shares take in part of that weight.", "The empty d shell of Ba is projected on for the shares, and not for the counts.", "The d shell of Ba is wide enough to take in part of the neighbours' states, so its weight in the filled states can be too high.", "These states are calculated without spin–orbit coupling, which would split Ba 5p.", "The remaining notes are on the crystal's structure and ground state.", "r²SCAN can choose the wrong magnetic order, or give one to a crystal that really has none.", "r²SCAN puts the magnetic metals Cr, Fe and Co too low in energy beside many of their compounds, so this crystal's energy above the hull may be too high."], "caution": "The crystal's structure or ground state is in some doubt; see the notes after the results.", "structure": {"cell": {"a": 5.906, "c": 19.764}, "sites": [["Li", "18f", 0.0257, 0.3905, 0.3679], ["Ba", "6c", 0, 0, 0.162], ["Cr", "6c", 0, 0, 0.4324], ["N", "18f", 0.0068, 0.2861, 0.5951]], "relaxed_in": "r²SCAN", "starting_structure": "a guess, made by putting other elements into a structure that a learned potential had relaxed, and scaling its cell"}, "values": {"filled_shells": {"Ba 5p": {"electrons_per_atom": 5.9, "centre_eV": -13.72, "lower_mark_eV": -15.6, "upper_mark_eV": -12.5}, "Cr 3d": {"electrons_per_atom": 4.5, "centre_eV": -3.89, "lower_mark_eV": -5.1, "upper_mark_eV": -1.1}, "N 2p": {"electrons_per_atom": 4.4, "centre_eV": -3.76, "lower_mark_eV": -5.0, "upper_mark_eV": -2.2}}, "shares_within_0.3_eV_of_the_valence_band_top_percent": {"Cr 3d": 43, "N 2p": 39, "Ba 5d": 11, "the rest": 7}, "shares_within_0.3_eV_of_the_conduction_band_bottom_percent": {"Cr 3d": 53, "N 2p": 26, "Ba 5d": 13, "the rest": 8}, "shares_of_the_highest_filled_state_percent": {"N 2p": 43, "Cr 3d": 42, "Ba 5d": 8, "the rest": 7}, "shares_of_the_lowest_empty_state_percent": {"Cr 3d": 62, "N 2p": 22, "Ba 5d": 8, "the rest": 8}}, "ground_state": {"method": "r²SCAN", "program": "our DFT code", "energy_above_hull_meV_per_atom": 54, "magnetic_order": "antiferromagnetic"}, "notes_on_the_results": {"notes": ["The highest energy at which Ba 5p holds most of the states is −12.78 eV, and the next band begins 7.30 eV above that.", "The remaining notes are on the crystal's structure and ground state.", "Without a U, the gap in r²SCAN of a compound with moments on an open d shell can be several times too narrow."]}, "run_times": {"this_property": ["Our DFT code, r²SCAN single point with density of states, 2 runs (32 atoms, 90 k-points, 594-point k-mesh for the density of states, spin-polarised): 7.8 to 13 min each on 16 vCPUs (Intel Xeon).", "Of these, the runs added for the analysis of the shells (methods run: r²SCAN) used 3.5 vCPU-hours.", "Of these, the runs added for the analysis of the band edges (methods run: r²SCAN) used 2.1 vCPU-hours.", "A calculation may also rest on runs that weren't added for it."]}}